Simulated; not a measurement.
{"formula": "CuCrZrS4", "space_group": "P2/m", "property": "effective masses", "method": {"name": "r²SCAN without spin–orbit coupling or phonons, as the bare bands' conductivity masses, averaged over each edge's carriers at 300 K", "program": "The DFT code and BoltzTraP2 26.3.1", "known_error": "We have no test on magnets, whose masses depend strongly on the functional."}, "notes": ["A carrier's mass is the harmonic mean over directions.", "The distance to the next band is the least at one k-point, among the states within 0.1 eV of the edge.", "The moments are held in their order, which a real crystal may have lost at 300 K. Another order, even of nearly the same energy, can halve or double a heavy mass.", "The remaining notes are on the crystal's structure and ground state.", "r²SCAN can choose the wrong magnetic order, or give one to a crystal that really has none."], "caution": "Some of these results are doubtful; see the notes after them.", "values": {"electron_mass_mₑ": 0.4, "electron_masses_by_direction_mₑ": {"along [101]": 0.26, "along b": 0.27, "at 2° from [10−1]": 32}, "electron_density_of_states_mass_mₑ": 1.0, "effective_density_of_conduction_states_at_300_K_per_cm3": 2.7e+19, "distance_to_the_next_conduction_band_of_its_spin_eV": 0.09, "hole_mass_mₑ": 0.31, "hole_masses_by_direction_mₑ": {"at 3° from [101]": 0.13, "at 5° from [10−1]": 1.0, "along b": 1.0}, "hole_density_of_states_mass_mₑ": 0.48, "effective_density_of_valence_states_at_300_K_per_cm3": 8.3e+18, "distance_to_the_next_valence_band_of_its_spin_eV": 0.01}, "structure": {"cell": {"a": 5.878, "b": 3.573, "c": 6.109, "beta": 92.11}, "sites": [["Cu", "1a", 0, 0, 0], ["Cr", "1d", 0.5, 0, 0], ["Zr", "1h", 0.5, 0.5, 0.5], ["S", "2m", 0.2521, 0, 0.3124], ["S", "2n", 0.2595, 0.5, 0.8408]], "relaxed_in": "r²SCAN", "starting_structure": "a calculated one from the Materials Project"}, "ground_state": {"method": "r²SCAN", "program": "dft", "energy_above_hull_meV_per_atom": 75, "magnetic_order": "antiferromagnetic"}, "notes_on_the_results": {"notes": ["The gap of these bands, 0.25 eV, is well under HSE06's, 0.76, but HSE06 can overstate the gaps of such compounds, so either may be the nearer.", "The real crystal may be a metal, without these band edges.", "The magnetic cell is twice as large as the crystal's primitive cell. That folds the bands, so the next band can be the same one, brought from another wavevector.", "The remaining notes are on the crystal's structure and ground state.", "The crystal lies 75 meV per atom above another structure of this formula, one from the Materials Project in space group Imma.", "Calculated moments can open a gap as narrow as this crystal's in one that is really a metal, as r²SCAN's do in TaSe₂, though a real gap may also be wider."]}, "run_times": {"this_property": ["r²SCAN single point with band energies, 6 runs (14 atoms, 336 k-points, spin-polarised): from 26 s (bands at 262 k-points) to 57 s (bands at 256 k-points) on 16 vCPUs (AMD EPYC), summing to 3.7 min.", "BoltzTraP2, band interpolation and Boltzmann transport (14 atoms, 10 bands, 637 irreducible k-points): 35 s on 4 vCPUs (AMD EPYC).", "Together these used 62 vCPU-minutes."]}}